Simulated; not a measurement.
{"formula": "MgZnS2", "space_group": "Pna2_1", "property": "spontaneous polarisation and its reversal", "method": {"name": "r²SCAN, by the Berry phase along a path from a relaxed non-polar structure, at 0 K", "program": "The DFT code, with our own scripts for that structure, the path, the branch and the barrier", "known_error": "In our tests on 22 ferroelectric phases, the polarisation at 0 K was typically 28% from the one measured at finite temperature and usually too high, by half or more in all five with barriers under 5 meV per atom. At worst it was 6.6 times the measured one in SrBi₂Ta₂O₉ and 3.5 times in Sn₂P₂S₆, or 1.9 and 2.3 times other published values, which we took up only after seeing those misses. No measurement tests the barrier or the field."}, "notes": ["The polarisation is the change from the reference, a non-polar structure halfway to the reversed crystal, on the one branch that the Berry phase follows over 7 points of a path from there to the crystal, which are interpolated and not relaxed. It is the charge that this route carries, and one that moves other atoms, or turns whole molecules, can give another size or the opposite sign.", "The reference was relaxed with its symmetry held, and is given with its own axes, origin and order of sites.", "The shifts of the crystal's sites run from the reference to the crystal, and are measured from the mean of the S atoms.", "The reference is the top of the path. Another route could be easier.", "The ideal field comes from the path's steepest slope of the energy against the polarisation, with the whole crystal turning over at once. Real crystals switch at far lower fields, by moving the walls between domains, if they don't break down first.", "Of six far references that were found, DFT was given only the two that a learned potential, PET-OMat, chose after relaxing each itself. No value here is the potential's.", "The remaining notes are on the crystal's structure and ground state.", "The gap in r²SCAN is typically 20 to 30% too narrow, by our tests."], "caution": "Some of these results are doubtful; see the notes after them.", "values": {"spontaneous_polarisation_μC_per_cm2": 59.0, "switching_barrier_upper_bound_meV_per_atom": 111, "polar_well_depth_upper_bound_meV_per_atom": 111, "ideal_switching_field_upper_bound_MV_per_cm": 28.0, "its_components_along_the_axes_μC_per_cm2": {"c": 59.0}, "quanta_between_branches_μC_per_cm2": {"c": 30.2}, "shifts_along_the_polarisation_Å": {"Mg": 0.78, "Zn": 0.79, "S1": -0.05, "S2": 0.05}, "reference_band_gap_eV": 2.43, "reference_energy_above_the_crystal_meV_per_atom": 111, "reference_structure": {"space_group": "Pnma", "cell": {"a": 7.132, "b": 5.47, "c": 8.296}, "sites": [["Mg", "4c", 0.0885, 0.25, 0.1238], ["Zn", "4c", 0.0794, 0.25, 0.6275], ["S", "4c", 0.4094, 0.25, 0.631], ["S", "4c", 0.4277, 0.25, 0.118]]}}, "structure": {"cell": {"a": 6.774, "b": 7.842, "c": 6.363}, "sites": [["Mg", "4a", 0.0871, 0.1236, 0], ["Zn", "4a", 0.0802, 0.6258, 0.0021], ["S", "4a", 0.0743, 0.6183, 0.3703], ["S", "4a", 0.091, 0.1321, 0.3857]], "relaxed_in": "r²SCAN", "starting_structure": "a calculated one from the Alexandria database"}, "ground_state": {"method": "r²SCAN", "program": "dft", "energy_above_hull_meV_per_atom": 23, "magnetic_order": "none"}, "notes_on_the_results": {"notes": ["The path has a gap at every point that was calculated.", "The search went on to far references, which take a large shear, or a shift of over 1.2 Å for some atom or 0.56 Å as a root mean square. Their paths' values are printed only for comparison, since a real crystal may well not switch by so long a route.", "A far one, in space group I4_1/amd, lies 143 meV per atom above the crystal. Its unrelaxed path's barrier is 196 meV per atom, and it carries 59.0 μC/cm².", "A far one, in space group P2/c, lies 235 meV per atom above the crystal. Its unrelaxed path's barrier is 260 meV per atom, and it carries 1.3 μC/cm²."]}, "run_times": {"this_property": ["r²SCAN relaxation, 4 runs (16 atoms): from 12 s (36 k-points, 2 steps) to 27 s (36 k-points, 11 steps) on 4 vCPUs (AMD EPYC), summing to 77 s.", "r²SCAN relaxation, 2 runs (16 atoms): 9 s (144 k-points, 2 steps) and 17 s (36 k-points, 13 steps) on 16 vCPUs (AMD EPYC).", "r²SCAN single point, 2 runs: 10 s (8 atoms, 245 k-points) and 18 s (16 atoms, 120 k-points) on 4 vCPUs (AMD EPYC).", "r²SCAN single point (16 atoms, 120 k-points): 10 s on 16 vCPUs (AMD EPYC).", "r²SCAN single point with band energies, 2 runs (16 atoms, 36 k-points): 15 s (bands at 72 k-points) and 15 s (bands at 96 k-points) on 16 vCPUs (AMD EPYC).", "r²SCAN single point with band energies, 6 runs: from 6 s (8 atoms, 75 k-points, bands at 22 k-points) to 15 s (8 atoms, 75 k-points, bands at 92 k-points) on 4 vCPUs (AMD EPYC), summing to 68 s.", "r²SCAN single point with Berry-phase polarisation, 18 runs (16 atoms): from 66 s to 1.9 min (both of those: 144 k-points) on 4 vCPUs (AMD EPYC), summing to 27 min.", "r²SCAN single point with Berry-phase polarisation, 10 runs (16 atoms, 150 k-points): 32 to 55 s each on 16 vCPUs (AMD EPYC), summing to 7.6 min.", "The learned potential PET-OMat, screening of polarisation-switching paths (16 atoms, 6 paths): 20 s on 4 vCPUs (Intel Xeon).", "Together these used 4.3 vCPU-hours."]}}